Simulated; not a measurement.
{"subject": "A step of wet etching: the Si–N bond of SiH(OH)₂–NHSiH₃, attacked in water by OH⁻, with 3 further water molecules", "context": "The cluster is a free molecule that stands for one site of silicon nitride, with no lattice to hold it. The etchant is met in TMAH, KOH and ammonia baths. Clusters and etchants are crossed systematically, so this needn't be a workable etch, and one step's rate isn't a film's etch rate.", "cluster_smiles": "O[SiH:1](O)[NH:2][SiH3]", "etchant_smiles": "[OH-:3]", "numbered_atoms": "1 is the centre, 2 leaves it, and 3 or an atom like it attacks. Protons on N, O, S and halogens are free to move, so the names are of the starting forms.", "total_charge": -1, "method": {"search": "A learned potential (OrbMol-v2), with a correction for the solvent that we fitted to DFT, searched at random for the complexes, intermediates and saddles, with protons passing directly or by way of the other molecules. It kept only paths on which the named etchant breaks the named bond, though a water may bind the centre too, and which leave the cluster's other bonds whole. So an attack by another of the molecules, on another bond or on a capping group may be faster. Most of that search ran on a quicker network that we taught to copy the potential, which then refined the lowest. All structures are closed shells, so no path by way of radicals, or of the solid's own electrons and holes, was searched.", "structures_and_vibrations": "B3LYP-D4 in PySCF, in a C-PCM continuum of water with SMD's radii (but at least 2 Å for metals), then converged the lowest candidates, followed each saddle downhill to both its ends by relaxations in short steps, and gave the vibrations, by differences of its forces. Its basis is def2-SVP on H to F, and def2-TZVP on heavier atoms without the main groups' f functions, with diffuse functions on N, chalcogens and halogens. Every structure, vibration and energy here is from DFT or beyond. ", "energies": "Final energies are single points by PySCF, in the def2-TZVPD basis with density fitting, in SMD's continuum of water at 25 °C, with SMD18's radii for Br and I and at least 2 Å for each metal. Elements past Kr have def2's scalar-relativistic core potentials, and there is no other relativity, no spin–orbit coupling and no counterpoise correction. The second continuum is C-PCM, with 1.2 times the van der Waals radii (1.32 Å for H, and at least 2.4 Å for metals) and no surface tensions. The values in a vacuum are on the same structures. There most ions with two or more negative charges don't bind their last electrons, which only the basis holds in. CCSD(T) is a composite estimate of its basis limit in a vacuum, with ωB97M-V's solvation energy added: Hartree–Fock in quadruple zeta, MP2's correlation extrapolated from triple and quadruple zeta (both by PySCF), and Psi4's DLPNO-CCSD(T) less its local MP2 in triple zeta, with its normal cut-offs, but for a tight one on pairs and looser ones on triples. The bases are jun-cc-pV(n+d)Z for H, B to F and Al to Cl, cc-pwCVnZ for the d block, and aug-cc-pwCVnZ less its highest diffuse shell for the heavier p block, with core potentials from Cu on. The d block's outer cores and the heavier p block's d shells are correlated, and other cores are frozen. On 14 small reactions of ours, the local approximation was 0.014 eV (0.6% of their mean size) from canonical CCSD(T) on average, and at most 0.04 eV (3%), and bound every complex a little too weakly.", "charges_and_bond_orders": "Charges, Wiberg's bond orders (both in intrinsic atomic orbitals) and frontier levels are ωB97M-V's in SMD. Atoms are numbered by their lines in that point's own structure, and angles are in degrees.", "free_energies": "A free energy adds to each method's energy the zero-point and thermal terms of a rigid rotor and harmonic oscillator, with Grimme's free-rotor entropy for soft modes, at 1 mol/L. Each state is the lowest arrangement that was found for it, with no symmetry number or entropy of conformers, so values are for one bond. Changes of conformer and of hydrogen bonds, the moves of protons away from an intermediate's centre or within the reactants' and products' complexes, and a metal's uptake of water are all taken to be fast.", "barriers_and_rates": "The barrier is the largest rise in free energy along the path, from the separate reactants, their complex, or any intermediate that is reached before that rise's top. B3LYP-D4, with estimated thermal terms, judges which minima off the path are so reached. But where such a minimum seemed deep enough to raise the barrier, and its way in lay within about 30 kJ/mol of that top, ωB97M-V at 25 °C settles it for all methods. Every method's barrier is along the path that is lowest by ωB97M-V, which needn't be its own lowest. Rates are Eyring's, with no tunnelling or recrossing. The continuum is that of pure water at 25 °C at every temperature, which is a rough stand-in for a hot or concentrated bath, and its own entropy is counted in the energy. Bringing molecules together costs a gas's entropy here, so a barrier from the separate reactants probably grows too fast with temperature, by roughly 15 kJ/mol in 100 K, and these rates give no reliable activation energy."}, "known_errors": "These calculations missed their check against measurements, in every method. On 31 measured rates of molecules in water, ωB97M-V's barriers are 13 kJ/mol (17%) off on average, which is over a hundredfold in rate. It orders 49 of 53 clearly different pairs of molecules' rates rightly, but its differences are about as far off as the measured ones are large. Against 19 etch rates of Si, Ge and their compounds, each taken as one site's barrier, it's 27 kJ/mol (30%) off, and orders only 16 of 21 clear pairs rightly, so it doesn't predict selectivities. Its 22 activation energies are 30 kJ/mol (51%) too low on average. No molecule tested an oxidation, fluoride's attack on Si, or any bond of Si or Ge but Si–O, and nothing tested HfO₂, ZrO₂, a low-k film or any III–V compound but AlN. For Si–N bonds, ωB97M-V's barriers are 38 kJ/mol (40%) too low on average against six etch rates of silicon nitride, and they wrongly make it faster than silica in dilute HF. Water's own path also runs in such a bath, so a barrier above water's doesn't mean that this etchant slows the step. In our own tests, three new searches in place of the one, with an earlier and less thorough way of following them up, moved 102 barriers by 4 kJ/mol (6%) on average, 13 of them by over 10, and by at most 26. Converging and vibrating the structures again in a triple-zeta basis on every atom moved 21 smaller cases' barriers by 1.2 kJ/mol (1.4%) on average, and by at most 4. The forces leave out the grid's response. Adding it, on a finer grid, moved 34 structures' free energies by 0.3 kJ/mol on average (0.4% of a typical barrier), and by at most 3.", "separate_reactants": {"about": "The zero of every level is the cluster alone at 1 mol/L, and the etchant together with its waters at 1 mol/L, each in the continuum.", "cluster": {"centre": "Si2", "centre's_charge": 1.65, "centre's_neighbours": [{"atoms": "Si2–N4", "group": "NH(Si), which leaves", "length_ang": 1.708, "bond_order": 0.79, "charge": -1.21, "hydrogen_bonds_accepted": 0}, {"atoms": "Si2–O1", "group": "OH", "length_ang": 1.649, "bond_order": 0.76, "charge": -0.91, "hydrogen_bonds_accepted": 0, "angle_from_the_leaving_atom": 112}, {"atoms": "Si2–O3", "group": "OH", "length_ang": 1.65, "bond_order": 0.73, "charge": -0.92, "hydrogen_bonds_accepted": 0, "angle_from_the_leaving_atom": 103}, {"atoms": "Si2–H7", "group": "H", "length_ang": 1.475, "bond_order": 0.84, "charge": -0.22, "angle_from_the_leaving_atom": 116}], "highest_filled_eV": -9.888, "lowest_empty_eV": 0.871}, "etchant_with_its_waters": {"molecules": "OH⁻ + 3 H₂O", "highest_filled_eV": -9.85}}, "mechanism": "associative: the centre takes a new group, and the bond breaks afterwards", "lowest_path_found": [{"point": "the reactants' complex", "molecules": "Si₂H₆NO₂⁻ + 4 H₂O", "free_energy_at_25_C_kJ_per_mol": {"ωB97M-V": -5.3, "PBE0-D3(BJ)": -8.6, "r²SCAN-D4": -12.5, "LC-ωPBE-D3(BJ)": 0.0, "CCSD(T)": -4.1, "ωB97M-V in C-PCM": -7.7}, "energy_without_thermal_terms_by_ωB97M-V_kJ_per_mol": -81.0, "centre": "Si2", "centre's_charge": 1.58, "centre's_neighbours": [{"atoms": "Si2–N4", "group": "NH(Si), which leaves", "length_ang": 1.742, "bond_order": 0.71, "charge": -1.22, "hydrogen_bonds_accepted": 0}, {"atoms": "Si2–O1", "group": "OH", "length_ang": 1.665, "bond_order": 0.71, "charge": -0.95, "hydrogen_bonds_accepted": 0, "angle_from_the_leaving_atom": 105}, {"atoms": "Si2–O3", "group": "O", "length_ang": 1.598, "bond_order": 0.96, "charge": -1.09, "hydrogen_bonds_accepted": 2, "angle_from_the_leaving_atom": 113}, {"atoms": "Si2–H11", "group": "H", "length_ang": 1.491, "bond_order": 0.81, "charge": -0.26, "angle_from_the_leaving_atom": 109}]}, {"point": "saddle 1", "what": "Between the two ends of its descents, Si2–O6 forms, H10 moves from O8 to O1 and H21 moves from O6 to O8.", "unstable_mode_per_cm": "485i", "that_mode_mostly_changes": ["O8–H21", "O6–H21"], "free_energy_at_25_C_kJ_per_mol": {"ωB97M-V": 41.9, "PBE0-D3(BJ)": 42.0, "r²SCAN-D4": 35.1, "LC-ωPBE-D3(BJ)": 45.6, "CCSD(T)": 48.7, "ωB97M-V in C-PCM": 34.9}, "energy_without_thermal_terms_by_ωB97M-V_kJ_per_mol": -29.3, "centre": "Si2", "centre's_charge": 1.59, "centre's_neighbours": [{"atoms": "Si2–N4", "group": "NH(Si), which leaves", "length_ang": 1.739, "bond_order": 0.74, "charge": -1.18, "hydrogen_bonds_accepted": 1}, {"atoms": "Si2–O1", "group": "OH", "length_ang": 1.664, "bond_order": 0.74, "charge": -0.95, "hydrogen_bonds_accepted": 0, "angle_from_the_leaving_atom": 120}, {"atoms": "Si2–O3", "group": "OH", "length_ang": 1.716, "bond_order": 0.63, "charge": -0.96, "hydrogen_bonds_accepted": 0, "angle_from_the_leaving_atom": 95}, {"atoms": "Si2–O6", "group": "OH₂", "length_ang": 2.176, "bond_order": 0.26, "charge": -0.79, "hydrogen_bonds_accepted": 0, "angle_from_the_leaving_atom": 81}, {"atoms": "Si2–H11", "group": "H", "length_ang": 1.481, "bond_order": 0.81, "charge": -0.26, "angle_from_the_leaving_atom": 120}], "other_changing_bonds": [{"atoms": "O6–H21", "length_ang": 1.143, "bond_order": 0.49}, {"atoms": "O8–H21", "length_ang": 1.285, "bond_order": 0.37}]}, {"point": "intermediate 1", "what": "an adduct", "molecules": "Si₂H₈NO₃⁻ + 3 H₂O", "free_energy_at_25_C_kJ_per_mol": {"ωB97M-V": 13.4, "PBE0-D3(BJ)": 19.0, "r²SCAN-D4": 13.6, "LC-ωPBE-D3(BJ)": 20.6, "CCSD(T)": 15.6, "ωB97M-V in C-PCM": 9.0}, "energy_without_thermal_terms_by_ωB97M-V_kJ_per_mol": -70.9, "centre": "Si2", "centre's_charge": 1.58, "centre's_neighbours": [{"atoms": "Si2–N4", "group": "NH(Si), which leaves", "length_ang": 1.761, "bond_order": 0.7, "charge": -1.17, "hydrogen_bonds_accepted": 1}, {"atoms": "Si2–O1", "group": "OH", "length_ang": 1.797, "bond_order": 0.53, "charge": -0.91, "hydrogen_bonds_accepted": 1, "angle_from_the_leaving_atom": 89}, {"atoms": "Si2–O3", "group": "OH", "length_ang": 1.715, "bond_order": 0.64, "charge": -0.89, "hydrogen_bonds_accepted": 1, "angle_from_the_leaving_atom": 120}, {"atoms": "Si2–O6", "group": "OH", "length_ang": 1.797, "bond_order": 0.53, "charge": -0.95, "hydrogen_bonds_accepted": 0, "angle_from_the_leaving_atom": 88}, {"atoms": "Si2–H11", "group": "H", "length_ang": 1.5, "bond_order": 0.8, "charge": -0.27, "angle_from_the_leaving_atom": 125}]}, {"point": "saddle 2", "what": "Between the two ends of its descents, H13 moves from O7 to N4.", "unstable_mode_per_cm": "1072i", "that_mode_mostly_changes": ["O7–H13", "N4–H13"], "free_energy_at_25_C_kJ_per_mol": {"ωB97M-V": 42.7, "PBE0-D3(BJ)": 40.7, "r²SCAN-D4": 31.2, "LC-ωPBE-D3(BJ)": 45.4, "CCSD(T)": 47.6, "ωB97M-V in C-PCM": 39.8}, "energy_without_thermal_terms_by_ωB97M-V_kJ_per_mol": -35.2, "centre": "Si2", "centre's_charge": 1.58, "centre's_neighbours": [{"atoms": "Si2–N4", "group": "NH₂(Si), which leaves", "length_ang": 1.926, "bond_order": 0.48, "charge": -1.05, "hydrogen_bonds_accepted": 0}, {"atoms": "Si2–O1", "group": "OH", "length_ang": 1.709, "bond_order": 0.66, "charge": -0.94, "hydrogen_bonds_accepted": 0, "angle_from_the_leaving_atom": 88}, {"atoms": "Si2–O3", "group": "OH", "length_ang": 1.721, "bond_order": 0.62, "charge": -0.89, "hydrogen_bonds_accepted": 1, "angle_from_the_leaving_atom": 85}, {"atoms": "Si2–O6", "group": "OH", "length_ang": 1.684, "bond_order": 0.71, "charge": -0.94, "hydrogen_bonds_accepted": 0, "angle_from_the_leaving_atom": 93}, {"atoms": "Si2–H11", "group": "H", "length_ang": 1.535, "bond_order": 0.76, "charge": -0.31, "angle_from_the_leaving_atom": 176}], "other_changing_bonds": [{"atoms": "N4–H13", "length_ang": 1.281, "bond_order": 0.45}, {"atoms": "O7–H13", "length_ang": 1.247, "bond_order": 0.41}]}, {"point": "intermediate 2", "what": "an adduct", "molecules": "Si₂H₉NO₃ + OH⁻ + 2 H₂O", "free_energy_at_25_C_kJ_per_mol": {"ωB97M-V": 34.7, "PBE0-D3(BJ)": 36.1, "r²SCAN-D4": 28.0, "LC-ωPBE-D3(BJ)": 39.0, "CCSD(T)": 39.2, "ωB97M-V in C-PCM": 35.1}, "energy_without_thermal_terms_by_ωB97M-V_kJ_per_mol": -46.3, "centre": "Si2", "centre's_charge": 1.62, "centre's_neighbours": [{"atoms": "Si2–N4", "group": "NH₂(Si), which leaves", "length_ang": 2.135, "bond_order": 0.34, "charge": -0.96, "hydrogen_bonds_accepted": 0}, {"atoms": "Si2–O1", "group": "OH", "length_ang": 1.729, "bond_order": 0.61, "charge": -0.96, "hydrogen_bonds_accepted": 0, "angle_from_the_leaving_atom": 174}, {"atoms": "Si2–O3", "group": "OH", "length_ang": 1.686, "bond_order": 0.67, "charge": -0.89, "hydrogen_bonds_accepted": 1, "angle_from_the_leaving_atom": 82}, {"atoms": "Si2–O8", "group": "OH", "length_ang": 1.658, "bond_order": 0.75, "charge": -0.94, "hydrogen_bonds_accepted": 0, "angle_from_the_leaving_atom": 89}, {"atoms": "Si2–H11", "group": "H", "length_ang": 1.483, "bond_order": 0.8, "charge": -0.26, "angle_from_the_leaving_atom": 83}]}, {"point": "saddle 3", "what": "Between the two ends of its descents, Si2–N4 breaks.", "unstable_mode_per_cm": "112i", "that_mode_mostly_changes": ["Si2–N4"], "free_energy_at_25_C_kJ_per_mol": {"ωB97M-V": 32.3, "PBE0-D3(BJ)": 35.2, "r²SCAN-D4": 26.3, "LC-ωPBE-D3(BJ)": 39.0, "CCSD(T)": 38.3, "ωB97M-V in C-PCM": 31.8}, "energy_without_thermal_terms_by_ωB97M-V_kJ_per_mol": -44.6, "note": "By ωB97M-V, with the thermal terms, it lies under a neighbouring minimum, and so is no barrier from that side.", "centre": "Si2", "centre's_charge": 1.64, "centre's_neighbours": [{"atoms": "Si2–N4", "group": "NH₂(Si), which leaves", "length_ang": 2.389, "bond_order": 0.23, "charge": -0.98, "hydrogen_bonds_accepted": 0}, {"atoms": "Si2–O1", "group": "OH", "length_ang": 1.701, "bond_order": 0.65, "charge": -0.95, "hydrogen_bonds_accepted": 0, "angle_from_the_leaving_atom": 174}, {"atoms": "Si2–O3", "group": "OH", "length_ang": 1.673, "bond_order": 0.68, "charge": -0.89, "hydrogen_bonds_accepted": 1, "angle_from_the_leaving_atom": 80}, {"atoms": "Si2–O8", "group": "OH", "length_ang": 1.642, "bond_order": 0.77, "charge": -0.94, "hydrogen_bonds_accepted": 0, "angle_from_the_leaving_atom": 86}, {"atoms": "Si2–H11", "group": "H", "length_ang": 1.474, "bond_order": 0.81, "charge": -0.25, "angle_from_the_leaving_atom": 78}]}, {"point": "the products' complex", "molecules": "SiH₃O₃⁻ + SiH₅N + 3 H₂O", "free_energy_at_25_C_kJ_per_mol": {"ωB97M-V": -38.2, "PBE0-D3(BJ)": -40.5, "r²SCAN-D4": -46.2, "LC-ωPBE-D3(BJ)": -32.5, "CCSD(T)": -36.4, "ωB97M-V in C-PCM": -38.7}, "energy_without_thermal_terms_by_ωB97M-V_kJ_per_mol": -108.6, "centre": "Si2", "centre's_charge": 1.62, "centre's_neighbours": [{"atoms": "Si2–N4", "group": "NH₂(Si), which leaves", "length_ang": 3.828, "bond_order": 0, "charge": -1.01, "hydrogen_bonds_accepted": 1}, {"atoms": "Si2–O1", "group": "O", "length_ang": 1.596, "bond_order": 0.95, "charge": -1.09, "hydrogen_bonds_accepted": 2}, {"atoms": "Si2–O3", "group": "OH", "length_ang": 1.662, "bond_order": 0.72, "charge": -0.97, "hydrogen_bonds_accepted": 0}, {"atoms": "Si2–O6", "group": "OH", "length_ang": 1.666, "bond_order": 0.72, "charge": -0.96, "hydrogen_bonds_accepted": 0}, {"atoms": "Si2–H11", "group": "H", "length_ang": 1.487, "bond_order": 0.81, "charge": -0.26}]}], "barrier": {"at_25_C_kJ_per_mol": {"ωB97M-V": 48.0, "PBE0-D3(BJ)": 50.5, "r²SCAN-D4": 47.6, "LC-ωPBE-D3(BJ)": 45.6, "CCSD(T)": 52.8, "ωB97M-V in C-PCM": 47.5}, "range_over_the_methods_kJ_per_mol": 7.2, "that_range_as_percent_of_ωB97M-V's_barrier": 15, "by_ωB97M-V_it_runs": "from the reactants' complex to saddle 2", "its_parts_by_ωB97M-V_kJ_per_mol": {"energy_in_a_vacuum": 59.2, "the_continuum": -13.4, "zero_point_energy": -4.1, "thermal_enthalpy": -4.8, "minus_T_times_entropy": 11.1}, "the_same_rise_by_the_structures'_B3LYP-D4_kJ_per_mol": 66.3}, "rates": [{"celsius": 25, "barrier_by_ωB97M-V_kJ_per_mol": 48.0, "log10_of_the_rate_per_second_with_1_mol_per_L_of_etchant": {"ωB97M-V": 4.4, "PBE0-D3(BJ)": 3.9, "r²SCAN-D4": 4.5, "LC-ωPBE-D3(BJ)": 4.8, "CCSD(T)": 3.5, "ωB97M-V in C-PCM": 4.5}, "log10_of_the_dilute_rate_constant_from_the_separate_reactants_by_ωB97M-V_L_per_mol_s": 5.3}, {"celsius": 80, "barrier_by_ωB97M-V_kJ_per_mol": 55.0, "log10_of_the_rate_per_second_with_1_mol_per_L_of_etchant": {"ωB97M-V": 4.7, "PBE0-D3(BJ)": 4.9, "r²SCAN-D4": 5.7, "LC-ωPBE-D3(BJ)": 4.3, "CCSD(T)": 3.9, "ωB97M-V in C-PCM": 5.2}}], "another_path": {"mechanism": "associative: the centre takes a new group, and the bond breaks afterwards", "points": ["the reactants' complex", "saddle 1", "intermediate 1", {"point": "saddle 4", "what": "Between the two ends of its descents, Si2–N4 breaks, H20 moves from O8 to O9 and H23 moves from O9 to N4.", "unstable_mode_per_cm": "1059i", "that_mode_mostly_changes": ["N4–H23", "O9–H23"], "free_energy_at_25_C_kJ_per_mol": {"ωB97M-V": 44.4, "PBE0-D3(BJ)": 40.8, "r²SCAN-D4": 33.3, "LC-ωPBE-D3(BJ)": 46.7, "CCSD(T)": 47.9, "ωB97M-V in C-PCM": 41.6}, "energy_without_thermal_terms_by_ωB97M-V_kJ_per_mol": -29.3, "centre": "Si2", "centre's_charge": 1.59, "centre's_neighbours": [{"atoms": "Si2–N4", "group": "NH(Si), which leaves", "length_ang": 1.979, "bond_order": 0.46, "charge": -1.07, "hydrogen_bonds_accepted": 1}, {"atoms": "Si2–O1", "group": "OH", "length_ang": 1.705, "bond_order": 0.64, "charge": -0.89, "hydrogen_bonds_accepted": 1, "angle_from_the_leaving_atom": 86}, {"atoms": "Si2–O3", "group": "OH", "length_ang": 1.759, "bond_order": 0.6, "charge": -0.97, "hydrogen_bonds_accepted": 0, "angle_from_the_leaving_atom": 176}, {"atoms": "Si2–O8", "group": "OH", "length_ang": 1.683, "bond_order": 0.71, "charge": -0.95, "hydrogen_bonds_accepted": 0, "angle_from_the_leaving_atom": 91}, {"atoms": "Si2–H11", "group": "H", "length_ang": 1.491, "bond_order": 0.8, "charge": -0.27, "angle_from_the_leaving_atom": 88}], "other_changing_bonds": [{"atoms": "N4–H23", "length_ang": 1.287, "bond_order": 0.44}, {"atoms": "O9–H23", "length_ang": 1.228, "bond_order": 0.42}]}, "the products' complex"], "barrier_at_25_C_kJ_per_mol": {"ωB97M-V": 49.7, "PBE0-D3(BJ)": 50.5, "r²SCAN-D4": 47.6, "LC-ωPBE-D3(BJ)": 46.7, "CCSD(T)": 52.8, "ωB97M-V in C-PCM": 49.3}}, "net_reaction": {"about": "That bond's reaction with the neutral reagent, between separate molecules in the continuum with no explicit water, each at 1 mol/L but for water, which is pure. Against eight measured equilibria, ωB97M-V's net reactions are 28 kJ/mol (109%) too favourable for the four in which HF replaces a borate's OH, and 6 (47%) off on average for the rest.", "smiles": "O + O[SiH](O)N[SiH3] >> N[SiH3] + O[SiH](O)O", "free_energy_at_25_C_kJ_per_mol": {"ωB97M-V": -37.7, "PBE0-D3(BJ)": -35.0, "r²SCAN-D4": -39.5, "LC-ωPBE-D3(BJ)": -34.2, "CCSD(T)": -36.0, "ωB97M-V in C-PCM": -41.7}, "energy_without_thermal_terms_by_ωB97M-V_kJ_per_mol": -22.7}, "starts_in_the_search": 9325, "series": ["Si(OH)₂R–NHSiH₃, in which what changes is the group R on the centre", "SiH(OH)₂–NHSiH₃ with each etchant"], "structures_ang": {"the separate cluster": ["O 0.982 -0.563 -2.240", "Si -0.048 -0.750 -0.965", "O -1.412 0.172 -1.075", "N 0.648 -0.229 0.505", "Si -0.038 0.747 1.766", "H 1.426 0.293 -2.352", "H -0.391 -2.183 -1.034", "H -2.083 -0.057 -1.736", "H 1.610 -0.528 0.670", "H -1.376 0.244 2.165", "H -0.198 2.170 1.367", "H 0.881 0.684 2.928"], "the reactants' complex": ["O -0.666 -0.332 1.927", "Si 0.267 -1.416 1.074", "O 1.662 -0.837 0.553", "N -0.760 -1.953 -0.227", "Si -2.414 -1.573 -0.509", "O -0.516 1.964 -1.524", "O 1.598 0.282 -1.804", "O 2.468 1.477 1.492", "O -0.169 2.275 1.218", "H -0.564 0.622 1.680", "H 0.468 -2.541 2.031", "H -0.309 -2.506 -0.957", "H 0.225 1.320 -1.680", "H -2.646 -0.145 -0.872", "H -2.901 -2.403 -1.642", "H -3.263 -1.846 0.681", "H -1.326 1.437 -1.605", "H 1.454 -0.415 -2.460", "H 1.622 -0.194 -0.907", "H 2.205 0.567 1.137", "H 3.079 1.841 0.834", "H -0.321 2.236 0.244", "H 0.804 2.139 1.316"], "saddle 1": ["O -0.798 -0.938 1.684", "Si -1.698 -0.562 0.336", "O -2.506 -2.067 0.172", "N -0.952 -0.614 -1.235", "Si -0.351 0.713 -2.177", "O -0.684 1.364 0.368", "O 3.117 0.044 0.697", "O 1.062 1.002 1.996", "O 1.697 -1.924 -0.672", "H -0.117 -0.280 1.972", "H -2.869 0.314 0.574", "H -2.977 -2.355 0.966", "H -1.236 -1.422 -1.790", "H 1.005 1.178 -1.798", "H -1.258 1.882 -2.289", "H -0.221 0.158 -3.559", "H -1.293 2.074 0.615", "H 3.412 0.726 0.076", "H 2.372 0.475 1.227", "H 1.114 1.657 2.706", "H 0.156 1.323 1.142", "H 2.212 -1.228 -0.201", "H 0.815 -1.520 -0.811"], "intermediate 1": ["O 1.635 0.983 -0.172", "Si 0.907 -0.177 0.991", "O 1.251 -1.467 -0.085", "N -0.624 0.685 0.861", "Si -1.838 0.651 2.094", "O 0.107 -1.293 2.151", "O 0.634 1.534 -2.576", "O 0.402 -1.248 -2.696", "O -2.032 -0.785 -1.295", "H 2.580 0.823 -0.298", "H 1.976 0.133 1.995", "H 0.947 -2.311 0.282", "H -0.607 1.536 0.301", "H -2.678 -0.573 2.081", "H -1.341 0.858 3.479", "H -2.755 1.792 1.799", "H 0.666 -1.494 2.913", "H 1.022 1.369 -1.666", "H 1.338 1.976 -3.074", "H 0.773 -1.373 -1.789", "H 0.507 -0.282 -2.846", "H -1.580 -0.315 -0.558", "H -1.288 -1.022 -1.890"], "saddle 2": ["O -1.080 1.409 -2.210", "Si -0.130 0.108 -1.641", "O 1.539 0.313 -1.273", "N -0.441 0.763 0.143", "Si 0.430 2.209 0.645", "O -0.907 -1.355 -1.341", "O -0.016 -0.974 1.929", "O -2.224 -2.109 1.085", "O 2.432 -1.352 0.821", "H -1.141 1.403 -3.176", "H 0.213 -0.348 -3.066", "H 2.097 0.138 -2.044", "H -0.210 -0.111 1.051", "H 1.703 1.826 1.296", "H -0.402 2.927 1.647", "H 0.714 3.147 -0.466", "H -1.401 -1.751 1.538", "H -0.048 -0.522 2.785", "H -1.362 -1.520 -0.489", "H -2.146 -3.073 1.136", "H -1.448 0.933 0.239", "H 2.240 -0.774 0.051", "H 1.588 -1.286 1.338"], "intermediate 2": ["O 0.273 -2.243 -2.500", "Si 0.563 -1.122 -1.215", "O -0.556 -1.877 -0.205", "N 0.881 0.089 0.514", "Si 1.188 -0.824 2.004", "O -1.232 1.965 0.930", "O -2.661 -0.247 0.818", "O 0.144 0.236 -2.069", "O 0.054 2.788 -1.097", "H 0.794 -2.072 -3.297", "H 2.008 -1.412 -1.050", "H -0.960 -2.658 -0.615", "H 1.686 0.679 0.278", "H 2.032 -0.016 2.919", "H -0.104 -1.114 2.658", "H 1.909 -2.074 1.677", "H -1.986 -0.870 0.481", "H 0.085 0.758 0.678", "H -2.153 0.618 0.910", "H 0.159 1.143 -1.673", "H -1.081 2.410 1.776", "H -0.543 3.292 -1.668", "H -0.497 2.552 -0.252"], "saddle 3": ["O 0.275 -2.287 -2.599", "Si 0.536 -1.188 -1.327", "O -0.561 -1.887 -0.275", "N 0.900 0.156 0.615", "Si 1.218 -0.806 2.046", "O -1.332 2.052 0.915", "O -2.610 -0.251 0.860", "O 0.127 0.209 -2.088", "O 0.069 2.706 -1.083", "H 0.761 -2.100 -3.415", "H 1.967 -1.409 -1.055", "H -1.001 -2.666 -0.649", "H 1.700 0.729 0.336", "H 2.033 -0.061 3.044", "H -0.072 -1.174 2.668", "H 1.973 -2.025 1.670", "H -1.926 -0.844 0.491", "H 0.101 0.808 0.757", "H -2.144 0.640 0.930", "H 0.151 1.107 -1.661", "H -1.170 2.519 1.747", "H -0.470 3.244 -1.681", "H -0.526 2.528 -0.245"], "the products' complex": ["O 1.021 -1.488 -0.684", "Si -0.047 -2.293 0.186", "O -0.366 -1.568 1.647", "N 0.536 1.060 1.938", "Si -0.563 2.183 1.196", "O -1.493 -2.533 -0.607", "O 0.237 0.164 -2.527", "O 2.878 0.084 0.281", "O -2.379 -0.252 -1.918", "H 0.565 -0.472 -1.803", "H 0.367 -3.681 0.524", "H -0.062 -0.625 1.767", "H 0.731 1.212 2.930", "H -1.825 2.175 1.977", "H -0.822 1.723 -0.188", "H -0.072 3.588 1.133", "H -1.880 -1.740 -1.052", "H 0.515 1.045 -2.234", "H 1.426 0.904 1.445", "H 3.153 0.632 -0.468", "H 2.174 -0.537 -0.093", "H -2.635 0.417 -1.263", "H -1.456 0.001 -2.186"], "saddle 4": ["O -1.405 -0.916 0.733", "Si -1.347 0.732 1.165", "O -3.088 0.882 1.370", "N 0.622 0.549 1.086", "Si 1.361 -0.967 1.547", "O -0.835 -1.881 -1.838", "O 1.584 -0.761 -2.697", "O -1.319 1.841 -0.101", "O 1.178 1.372 -1.215", "H -2.295 -1.288 0.819", "H -1.188 1.139 2.590", "H -3.590 0.845 0.543", "H 0.997 1.300 1.676", "H 0.727 -1.586 2.740", "H 1.326 -1.926 0.422", "H 2.789 -0.720 1.891", "H 0.019 -1.506 -2.149", "H 1.481 0.096 -2.176", "H 1.527 -0.501 -3.628", "H -0.475 1.871 -0.603", "H -0.966 -1.507 -0.940", "H 1.903 2.010 -1.147", "H 0.997 0.923 -0.087"]}, "run_times": ["search by a learned potential (OrbMol-v2) plus a model of solvation, 3 runs (11 to 23 atoms): 86 to 1,294 s each on 16 vCPUs (AMD EPYC).", "convergence of saddles, with the descents to their ends, by B3LYP-D4 in C-PCM water, in PySCF, 6 runs (23 atoms): 258 to 1,228 s each on 8 vCPUs (AMD EPYC, Intel Xeon).", "relaxation of the lowest candidates by B3LYP-D4 in C-PCM water, in PySCF, 4 runs (23 atoms): 241 to 334 s each on 8 vCPUs (AMD EPYC, Intel Xeon).", "vibrations by B3LYP-D4 in C-PCM water, in PySCF, 8 runs (23 atoms): 336 to 488 s each on 16 vCPUs (AMD EPYC, Intel Xeon).", "relaxation of the lowest candidates by B3LYP-D4 in C-PCM water, in PySCF, 5 runs (3 to 12 atoms): 17 to 125 s each on 4 vCPUs (AMD EPYC).", "vibrations by B3LYP-D4 in C-PCM water, in PySCF, 5 runs (3 to 12 atoms): 7 to 187 s each on 4 vCPUs (AMD EPYC).", "search by a learned potential (OrbMol-v2) plus a model of solvation, 3 runs (3 to 8 atoms): 10 to 155 s each on 4 vCPUs (AMD EPYC).", "def2-TZVPD single points in PySCF, in four functionals in SMD water, and in ωB97M-V also in C-PCM and a vacuum, 13 runs (3 to 23 atoms): 18 to 691 s each on 4 vCPUs (AMD EPYC, Intel Xeon)."]}